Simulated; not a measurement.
{"formula": "VCoGe", "space_group": "Pnma", "property": "electric field gradients and quadrupole couplings", "method": {"name": "r²SCAN", "program": "dft", "known_error": "In our tests on 74 crystals, none a known magnet or with a U, 83 quadrupole couplings lay typically 10% from the measured ones, but small ones can be far off, and in four salts with nearly degenerate d orbitals Fe's Mössbauer splittings were mostly 1.6 to 3 times too large."}, "notes": ["The gradients are for atoms at rest. Vzz is the tensor's principal value of largest size. A coupling is the size of eQVzz/h, for the isotope's tabulated quadrupole moment Q (Stone, IAEA, INDC(NDS)-0833, 2021).", "The gradients are those of the magnetic state, whose order, uneven filling of the orbitals or slight distortion can give a site a gradient or an asymmetry that the structure's symmetry forbids. Where it makes a site's atoms differ, the largest is given. An NQR line leaves out the hyperfine field of that order, which would split it.", "The remaining notes are on the crystal's structure and ground state.", "r²SCAN puts the magnetic metals Cr, Fe and Co too low in energy beside many of their compounds, so one that has been made can seem unstable, most of all where that element is among its competing phases.", "r²SCAN can give a metal moments that are too large, or that the real one lacks, and can choose the wrong order.", "r²SCAN's large moments on V made several metals' volumes over 5% too large in our tests."], "caution": "Some of these results are doubtful; see the notes after them.", "structure": {"cell": {"a": 5.965, "b": 3.775, "c": 6.912}, "sites": [["V", "4c", 0.0232, 0.25, 0.1863], ["Co", "4c", 0.1481, 0.25, 0.5507], ["Ge", "4c", 0.264, 0.25, 0.8761]], "relaxed_in": "r²SCAN", "starting_structure": "a calculated one from the Materials Project"}, "values": {"sites": {"V": {"Vzz_1e21_V_per_m2": 1.52, "asymmetry": 0.5, "Vzz_axis": "towards a neighbouring Ge", "isotope": "51V", "quadrupole_coupling_size_MHz": 1.91, "highest_NQR_line_MHz": 0.399}, "Co": {"Vzz_1e21_V_per_m2": -1.12, "asymmetry": 0.98, "isotope": "59Co", "quadrupole_coupling_size_MHz": 11.4, "highest_NQR_line_MHz": 2.19}, "Ge": {"Vzz_1e21_V_per_m2": 3.7, "asymmetry": 0.98, "isotope": "73Ge", "quadrupole_coupling_size_MHz": 17.6, "highest_NQR_line_MHz": 2.69}}}, "ground_state": {"method": "r²SCAN", "program": "dft", "energy_above_hull_meV_per_atom": 97, "magnetic_order": "antiferromagnetic"}, "notes_on_the_results": {"notes": ["By Löwdin's projections, V's d orbitals hold 3.93 electrons, and dxy + dx²−y² − (dxz + dyz)/2 − dz² is +0.07, with z along the axis of Vzz. These counts move charge from anions to cations, so they compare only between sites with like neighbours, and to about 0.03 electron. A positive imbalance makes Vzz more positive, but uneven p orbitals, which aren't counted, often outweigh it.", "At Co and Ge, a coarser mesh of k-points may change the gradient by up to a quarter, or by 0.04 × 10²¹ V/m² where it is small.", "Where the asymmetry is near 1, Vzz's sign and axis say little.", "The remaining notes are on the crystal's structure and ground state.", "The crystal lies 97 meV per atom above another structure of this formula, one from Alexandria in space group F-43m.", "In its magnetic order, a distortion strains the crystal by up to 0.5% and shifts atoms by up to 0.02 Å, which is averaged out in the structure that is given."]}, "run_times": {"this_property": ["r²SCAN single point with electric field gradients, 2 runs (24 atoms, spin-polarised): 64 s (280 k-points) and 2.5 min (600 k-points) on 16 vCPUs (AMD EPYC).", "r²SCAN single point (24 atoms, 300 k-points, spin-polarised): 91 s on 16 vCPUs (AMD EPYC).", "Together these used 81 vCPU-minutes."]}}